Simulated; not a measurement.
{"formula": "In2BiTe", "space_group": "R-3m", "property": "phonon-limited electrical resistivity", "method": {"name": "Harmonic phonons and their coupling to the electrons by linear response in r²SCAN, without spin–orbit coupling, and then the Boltzmann equation, whose result our own script scales to the converged plasma energy", "program": "dft", "known_error": "In our tests it gave 0.35 to 1.6 times the measured resistivities of 37 compounds, and typically 0.85 times."}, "notes": ["The mesh of phonons stands for a supercell 12 Å wide. The electrons' smearing of 0.4 eV, with which the phonons were calculated, can hide a weak charge-density wave. For the sums over the Fermi surface, the phonons and their coupling were interpolated onto a much denser mesh.", "The resistivity that is given without an axis is the inverse of the conductivity's mean over directions, the mean free path is a mean too, and the plasma energy a root mean square.", "The wire is a square one along the best of three directions at right angles, whose walls scatter every electron diffusely. Wires in other directions may differ: in our two tests on cubic metals, they gave up to 7% more in NiAl, and about twice as much in ReO₃.", "Spin–orbit coupling is left out, which may matter with Bi.", "In our tests on 20 superconductors, λ in r²SCAN was typically 1.5 times the value inferred from experiment."], "caution": "Some of these results are doubtful; see the notes after them.", "values": {"resistivity_300K_microohm_cm": 24, "resistivity_by_axis_300K_microohm_cm": {"a": 24, "c": 23}, "resistivity_rise_300K_percent_per_K": 0.34, "resistivity_77K_microohm_cm": 5.3, "resistivity_of_8nm_wire_along_best_of_three_axes_300K_microohm_cm": 46, "current_weighted_mean_free_path_300K_nm": 7.5, "drude_lifetime_300K_fs": 6.0, "electronic_thermal_conductivity_by_wiedemann_franz_300K_W_per_m_K": 31, "plasma_energy_eV": 5.9, "plasma_energy_by_axis_eV": {"a": 5.9, "c": 5.9}, "root_mean_square_fermi_speed_1e6_m_per_s": 1.04, "states_of_both_spins_at_fermi_level_per_eV_per_atom": 0.37, "electron_phonon_coupling_lambda": 0.67, "transport_electron_phonon_coupling": 0.69, "phonon_energy_below_which_half_of_the_transport_coupling_lies_meV": 8.8, "phonon_energy_below_which_half_of_the_resistivity_at_77K_lies_meV": 8.5}, "structure": {"cell": {"a": 4.355, "c": 21.745}, "sites": [["In", "6c", 0, 0, 0.2514], ["Bi", "3a", 0, 0, 0], ["Te", "3b", 0, 0, 0.5]], "relaxed_in": "r²SCAN+rVV10", "starting_structure": "a calculated one from the Alexandria database"}, "ground_state": {"method": "r²SCAN+rVV10", "program": "dft", "energy_above_hull_meV_per_atom": 48, "magnetic_order": "none"}, "notes_on_the_results": {"notes": ["The values aren't for the structure given, but for the one to which it relaxes again in r²SCAN without dispersion forces, where its volume is 2.0% larger.", "In μΩ cm, the resistivity is 1207 times the transport coupling, λ_tr, over the square of the plasma energy in eV, times 0.99 for how fully 300 K excites the phonons, and times 1.00 for the rest: the current favours the states that scatter least, and the bands change within kT of the Fermi level. The rise with temperature and the value at 77 K are by Ziman's formula, which at 77 K lay 10 to 80% above the full Boltzmann equation in our tests.", "The mean free path isn't scaled to the converged plasma energy, and its convergence with the mesh for the Fermi surface wasn't checked. With an eighth of the points on the mesh for the Fermi surface, the resistivity comes out within 1%, and the wire's differs by under 1%. The full mesh's density of states is within 3% of the converged one. The phonons' own mesh wasn't refined. At q = (0, 0, 1.5) and q = (0.5, 0, 0.5) in the reciprocal axes of the cell that is given, where a distortion would double the primitive cell, the phonons are merely interpolated, so an instability there could be missed."]}, "run_times": {"this_property": ["r²SCAN single point (4 atoms, 108 k-points): 9 s on 4 vCPUs (Intel Xeon).", "r²SCAN relaxation (4 atoms, 392 k-points, 5 steps): 21 s on 4 vCPUs (Intel Xeon).", "r²SCAN relaxation (4 atoms, 2,025 k-points, 6 steps): 21 s on 16 vCPUs (Intel Xeon).", "r²SCAN DFPT electron–phonon coupling with its ground state, Boltzmann resistivity and Eliashberg equations (4 atoms, 432 k-points, 16-point q-mesh, 8,192-point fine k- and q-mesh): 5.0 min on 60 vCPUs (Intel Xeon).", "Together these used 5.1 vCPU-hours."]}}